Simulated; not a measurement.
{"formula": "Ag2TeO4", "space_group": "Fddd", "property": "electric field gradients and quadrupole couplings", "method": {"name": "r²SCAN", "program": "dft", "known_error": "In our tests on 74 crystals, 83 quadrupole couplings of various elements lay typically 10% from the measured ones, and within 25% four times in five, though small ones can be far off."}, "notes": ["The gradients are for atoms at rest. Vzz is the tensor's principal value of largest size. A coupling is the size of eQVzz/h, for the isotope's tabulated quadrupole moment Q (Stone, IAEA, INDC(NDS)-0833, 2021).", "Spin–orbit coupling is left out, which can move the gradients at and beside Te. In our tests it moved some heavy elements' by next to nothing, and Bi's in Bi₂Se₃ by over half.", "The remaining notes are on the crystal's structure and ground state.", "The crystal's relaxation began in space group C2/c with 14 atoms in the primitive cell, and ended within 0.03 Å of the higher symmetry of space group Fddd.", "A real form can lie above another if it is made at high pressure or temperature. DFT can also misrank two forms, as r²SCAN puts rutile above anatase, and hcp Co above bcc.", "r²SCAN puts Cu's and Ag's filled d levels too high, so such a compound's gap is typically 0.8 to 1.5 eV too narrow, and can close."], "caution": "Some of these results are doubtful; see the notes after them.", "values": {"sites": {"Ag": {"Vzz_1e21_V_per_m2": 10.7, "asymmetry": 0.57}, "Te": {"Vzz_1e21_V_per_m2": -0.92, "asymmetry": 0.95}, "O": {"Vzz_1e21_V_per_m2": 14.4, "asymmetry": 0.22, "Vzz_axis": "towards a neighbouring Te", "isotope": "17O", "quadrupole_coupling_size_MHz": 8.89, "highest_NQR_line_MHz": 2.64}}}, "structure": {"origin_choice": 2, "cell": {"a": 6.515, "b": 10.225, "c": 12.964}, "sites": [["Ag", "16f", 0.125, 0.4704, 0.125], ["Te", "8a", 0.125, 0.125, 0.125], ["O", "32h", 0.0337, 0.2656, 0.4538]], "relaxed_in": "r²SCAN", "starting_structure": "a calculated one from the Materials Project"}, "ground_state": {"method": "r²SCAN", "program": "dft", "energy_above_hull_meV_per_atom": 120, "magnetic_order": "none"}, "notes_on_the_results": {"notes": ["By Löwdin's projections, O's p orbital along the axis of Vzz holds 1.42 electrons, and the two across it 1.80 each on average. These counts move charge from anions to cations, so they compare only between sites with like neighbours, and to about 0.03 electron. In our tests such counts followed large changes of a gradient, but not always those of about 10%.", "At Ag and Te, a coarser mesh of k-points may change the gradient by up to a quarter, or by 0.04 × 10²¹ V/m² where it is small.", "Where the asymmetry is near 1, Vzz's sign and axis say little.", "The remaining notes are on the crystal's structure and ground state.", "The crystal lies 120 meV per atom above another structure of this formula, one from the Materials Project in space group C2/c."]}, "run_times": {"this_property": ["r²SCAN single point with electric field gradients, 2 runs (14 atoms): 18 s (448 k-points) and 22 s (900 k-points) on 16 vCPUs (Intel Xeon).", "r²SCAN single point (14 atoms, 448 k-points): 20 s on 16 vCPUs (Intel Xeon).", "Together these used 16 vCPU-minutes."]}}